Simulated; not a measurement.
{"formula": "Y3AuZn2", "space_group": "P4/mmm", "property": "electric field gradients and quadrupole couplings", "method": {"name": "r²SCAN", "program": "dft", "known_error": "These runs use's own PAW data, which differ from the ground state's."}, "notes": ["The gradients are for atoms at rest. Vzz is the tensor's principal value of largest size. A coupling is the size of eQVzz/h, for the isotope's tabulated quadrupole moment Q (Stone, IAEA, INDC(NDS)-0833, 2021). A site's number counts its element's sites in the structure's order.", "Spin–orbit coupling is left out, which can move the gradients at and beside Au. In our tests it moved some heavy elements' by next to nothing, and Bi's in Bi₂Se₃ by over half."], "caution": "Some of these results are doubtful; see the notes after them.", "structure": {"cell": {"a": 3.577, "c": 10.662}, "sites": [["Y", "1a", 0, 0, 0], ["Y", "2g", 0, 0, 0.3327], ["Au", "1d", 0.5, 0.5, 0.5], ["Zn", "2h", 0.5, 0.5, 0.1616]], "relaxed_in": "r²SCAN", "starting_structure": "a calculated one from the Alexandria database"}, "values": {"sites": {"Y1": {"Vzz_1e21_V_per_m2": 1.1, "asymmetry": 0.0}, "Y2": {"Vzz_1e21_V_per_m2": -0.37, "asymmetry": 0.0}, "Au": {"Vzz_1e21_V_per_m2": -8.74, "asymmetry": 0.0, "Vzz_axis": "along c", "isotope": "197Au", "quadrupole_coupling_size_MHz": 116, "highest_NQR_line_MHz": 57.8}, "Zn": {"Vzz_1e21_V_per_m2": 0.76, "asymmetry": 0.0, "isotope": "67Zn", "quadrupole_coupling_size_MHz": 2.24, "highest_NQR_line_MHz": 0.672}}}, "ground_state": {"method": "r²SCAN", "program": "dft", "energy_above_hull_meV_per_atom": 11, "magnetic_order": "none"}, "notes_on_the_results": {"notes": ["By Löwdin's projections in the DFT code, Au's d orbitals hold 9.59 electrons, and dxy + dx²−y² − (dxz + dyz)/2 − dz² is +0.01, with z along the axis of Vzz. These counts move charge from anions to cations, so they compare only between sites with like neighbours, and to about 0.03 electron. A positive imbalance makes Vzz more positive, but uneven p orbitals, which aren't counted, often outweigh it.", "The gradient at Au is less sure than the known error says. Those of linear gold(I) were 11 to 38% too small, and those of square-planar gold(III) up to 1.9 mm/s off, most of all where the measured one is near zero.", "At Y1, Y2 and Zn, a coarser mesh of k-points may change the gradient by up to a quarter, or by 0.04 × 10²¹ V/m² where it is small."]}, "run_times": {"this_property": ["r²SCAN single point with electric field gradients (6 atoms, 2,890 k-points): 70 s on 4 vCPUs (Intel Xeon).", "r²SCAN single point with electric field gradients on a coarser k-mesh as a check (6 atoms, 1,296 k-points): 23 s on 4 vCPUs (Intel Xeon).", "r²SCAN single point (6 atoms, 726 k-points): 13 s on 4 vCPUs (AMD EPYC).", "Together these used 7.1 vCPU-minutes."]}}